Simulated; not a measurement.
{"formula": "Ca2Au4SnGe3", "space_group": "P-4m2", "property": "relaxed structure and formation energy", "method": {"name": "r²SCAN", "program": "our DFT code", "known_error": "On alloys and other crystals with few anions or none in our tests, it missed measured formation enthalpies by 0.05 eV per atom and volumes by 1.5% on average. Its competing phases and elements may have used any of our builds. Put on one zero, their energies agreed within 0.13 meV per atom in nine of ten, but about one magnetic run in fifty ended in another state."}, "notes": ["A learned potential took the relaxation's first steps, and DFT finished it. No distortion of lower symmetry was looked for, except any that an order of spins or orbitals brings, so the crystal may be unstable against one.", "The values with spin–orbit coupling rest on a further run, with no atom moved. All the others leave it out. In our tests on six compounds, our DFT code and VASP differed by 0.01 eV per atom on average in the coupling's effect on the formation energy.", "The hull is built from a list of measured and predicted phases of these elements, in the same method. Most of those were relaxed by a learned potential and then loosely by DFT, which in a few left the potential's cell as it was.", "In our tests the cohesive energies of 22 transition metals missed by 0.4 eV per atom on average, and a compound carries its elements' errors in proportion.", "The states at the Fermi level are averaged over about 0.1 eV.", "A label such as Au1 counts that element's sites, in the structure's order.", "The formation energy is relative to fcc Ca, fcc Au, grey Sn and diamond Ge.", "Our list of phases has no other structure of this formula, so none was compared.", "r²SCAN puts grey tin, the reference for Sn, about 0.1 eV per atom too far below white tin, the metal (against the real difference in Mehl et al., arXiv:2010.07168). So a metal's formation energy can be about 0.1 eV too high for each Sn atom, as our fit to measured intermetallics also finds, with a wide scatter. That changes its energy above the hull only where elemental Sn is a competing phase."], "structure": {"cell": {"a": 4.387, "c": 11.122}, "sites": [["Ca", "2g", 0, 0.5, 0.2297], ["Au", "1a", 0, 0, 0], ["Au", "1b", 0.5, 0.5, 0], ["Au", "2g", 0, 0.5, 0.6492], ["Sn", "1c", 0.5, 0.5, 0.5], ["Ge", "1d", 0, 0, 0.5], ["Ge", "2g", 0, 0.5, 0.8709]], "relaxed_in": "r²SCAN", "before_relaxation": {"source": "a calculated one from the Alexandria database", "space_group": "P-4m2", "cell": {"a": 4.457, "c": 11.19}, "sites": [["Ca", "2g", 0, 0.5, 0.2298], ["Au", "1a", 0, 0, 0], ["Au", "1b", 0.5, 0.5, 0], ["Au", "2g", 0, 0.5, 0.6493], ["Sn", "1c", 0.5, 0.5, 0.5], ["Ge", "1d", 0, 0, 0.5], ["Ge", "2g", 0, 0.5, 0.872]]}}, "values": {"formation_energy_eV_per_atom": -0.463, "energy_above_hull_meV_per_atom": 48, "cohesive_energy_eV_per_atom": 3.74, "band_gap_eV": 0.0, "states_at_fermi_level_per_eV_per_atom": 0.35, "unenhanced_sommerfeld_coefficient_mJ_per_K2_per_mol_of_atoms": 0.82, "density_g_per_cm3": 9.35, "volume_Å3_per_atom": 21.4, "magnetic_order": "none", "formation_energy_with_spin_orbit_eV_per_atom": -0.48, "band_gap_with_spin_orbit_eV": 0.0, "states_at_fermi_level_with_spin_orbit_per_eV_per_atom": 0.34, "dimensions_of_bonding": 3, "is_polar": false, "nearest_neighbours_Å": {"Au–Ge": 2.46, "Au–Sn": 2.75, "Ca–Ge": 3.3}, "neighbours": {"Ca": "6 Ge (4 at 3.30 and 2 at 3.72 Å), 8 Au (4 at 3.37 and 4 at 3.38 Å) and 2 Sn at 3.72 Å [1 more Ge at 3.99 Å]", "Au1 and Au2": "4 Ge at 2.62 Å, 4 Au at 3.10 Å and 4 Ca at 3.37 Å", "Au3": "3 Ge (1 at 2.46 and 2 at 2.75 Å), 2 Sn at 2.75 Å and 4 Ca at 3.38 Å", "Sn": "4 Au at 2.75 Å, 4 Ge at 3.10 Å and 4 Ca at 3.72 Å [distorted cuboctahedron]", "Ge1": "4 Au at 2.75 Å, 4 Sn at 3.10 Å and 4 Ca at 3.72 Å [distorted cuboctahedron]", "Ge2": "5 Au (1 at 2.46 and 4 at 2.62 Å) and 4 Ca at 3.30 Å"}, "lowest_mixture_of_other_formulas": [{"formula": "CaAuGe", "space_group": "Pnma", "share_of_atoms": 0.45, "formation_energy_eV_per_atom": -0.788, "structure_is_from": "the Materials Project"}, {"formula": "Ca3Au9Ge2", "space_group": "Pnnm", "share_of_atoms": 0.233, "formation_energy_eV_per_atom": -0.557, "structure_is_from": "the Materials Project"}, {"formula": "AuSn", "space_group": "P6_3/mmc", "share_of_atoms": 0.2, "formation_energy_eV_per_atom": -0.13, "structure_is_from": "the Materials Project"}, {"formula": "Ge", "share_of_atoms": 0.117}], "energy_above_that_mixture_meV_per_atom": 48}, "notes_on_the_results": {"notes": ["No lower state came from starting with parallel spins."]}, "run_times": {"relaxation_and_ground_state": ["The learned potential PET-MAD, first guess at the structure, which DFT may not use (10 atoms): 20 s on 4 vCPUs (AMD EPYC).", "Our DFT code, r²SCAN single point, 5 runs (10 atoms): from 14 s (144 k-points, light settings) to 29 s (384 k-points) on 4 vCPUs (AMD EPYC), summing to 1.7 min.", "Our DFT code, r²SCAN relaxation, 2 runs (10 atoms, 4 steps): 10 s (196 k-points) and 14 s (384 k-points) on 16 vCPUs (AMD EPYC).", "Our DFT code, r²SCAN single point with band energies (10 atoms, 200 k-points, bands at 121 k-points): 18 s on 16 vCPUs (AMD EPYC).", "Our DFT code, r²SCAN single point with density of states (10 atoms, 147 k-points, 1,176-point k-mesh for the density of states): 17 s on 16 vCPUs (AMD EPYC).", "Our DFT code, r²SCAN+SOC single point with density of states (10 atoms, 147 k-points, 1,176-point k-mesh for the density of states): 60 s on 16 vCPUs (AMD EPYC).", "Together these used 40 vCPU-minutes."]}}